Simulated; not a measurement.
{"formula": "Zr3TiO8", "space_group": "I-42m", "property": "point defect", "of": {"defect": "Nb on Zr's site", "site": ["Zr", "4d", 0, 0.5, 0.25]}, "method": {"name": "r²SCAN supercell at one k-point, searched from several starting structures in PBEsol, relaxed in VASP, given its energies by single points in our DFT code, corrected for its size, and set against HSE06's band edges", "program": "VASP 6.6.1 for the supercells' structures, with our DFT code for their energies, our DFT code for the band edges and the permittivity, and pydefect 0.10.1 for the correction", "known_error": "Twenty donors' levels were 0.15 eV from measured ones on average, but the seven deeper than 0.1 eV were 0.4 off and the worst 1.4; formation energies were 0.5 eV off for Schottky and Frenkel pairs, nearly all in halides, and a like calculation of neutral oxygen vacancies was 0.8 eV off. All those tests but the oxygen vacancies' had VASP's energies for the supercells, and not our DFT code's. The cells weren't relaxed again in our DFT code, which would usually change the energies only slightly. A capture's relaxation and emission peak are more sensitive to that."}, "notes": ["Charges from +1 to −1 were calculated, in a supercell of 60 atoms whose images lie 9.5 Å apart. There, at one mean-value k-point, away from Γ, VASP relaxed nine defect structures with PBEsol, and then, with r²SCAN, the best at each charge that the defect held. A relaxation stops, often at its first step in the second functional, once it is predicted to gain under 4 meV more in the first or 8 meV in the second, and that gain is counted. One that runs out of steps may have up to 50 meV left. The size correction (after Kumagai and Oba) uses a static permittivity of 18 to 49 by axis. Of two sites it is on the one that is lowest at a charge of +1, by 0.33 eV in PBEsol. Its other charges were started only there, and on another site its levels may differ.", "Where Nb has a partly filled d or f shell, its levels are less sure, since r²SCAN misplaces such a shell.", "Only the nearest neighbours are listed, so longer bonds may be left out. In such a compound of Ti, HSE06's gap may be too wide as well as too narrow, and the levels' depths err with it. The edges' error also passes into the formation energies of charged states, and of those with a shallow or localised carrier.", "The remaining notes are on the crystal's structure and ground state.", "In a wide-gap oxide of Ti, V, Nb, Ta, Mo or W, the gap in r²SCAN is typically 0 to 15% below the measured edge of absorption, by our tests."], "caution": "Some of these results are doubtful; see the notes after them.", "structure": {"cell": {"a": 5.041, "c": 10.462}, "sites": [["Zr", "2a", 0, 0, 0], ["Zr", "4d", 0, 0.5, 0.25], ["Ti", "2b", 0, 0, 0.5], ["O", "8i", 0.2073, 0.2073, 0.1572], ["O", "8i", 0.2222, 0.2222, 0.4085]], "relaxed_in": "r²SCAN", "starting_structure": "a calculated one from the Materials Project"}, "values": {"host_band_gap_eV": 5.13, "stable_charges": [1, 0], "further_charges_may_be_stable": true, "transition_levels": [{"charges": "+1/0", "above_valence_band_eV": 4.1, "below_conduction_band_eV": 1.03}], "formation_energy_with_fermi_level_at_valence_band_top_eV": {"+1": -3.49, "0": 0.61}, "formation_energy_with_fermi_level_in_mid_gap_eV": -0.93, "growth_for_these_energies": {"favours_the_defect": "most", "chemical_potentials_from_elements_at_0_K_eV": {"Nb": -2.4, "Zr": -5.06}, "in_equilibrium_with": ["the phases into which the crystal would decompose, in its place", "solid ZrO₂ from the Materials Project", "solid Ti₁₅NbO₃₂ from the Materials Project"]}, "unpaired_electrons": {"+1": 0, "0": 1}, "capture_of_a_carrier": {"charge_before": 0, "captures": "hole", "zero_phonon_line_eV": 4.1, "relaxation_energy_eV": null, "mean_phonon_energy_meV": null, "huang_rhys_factor": null, "classical_barrier_to_nonradiative_capture_eV": null, "emission_peak_if_radiative_eV": null, "emission_width_at_300_K_eV": null}}, "ground_state": {"method": "r²SCAN", "program": "our DFT code", "energy_above_hull_meV_per_atom": 22, "magnetic_order": "none"}, "notes_on_the_results": {"notes": ["Aligned by the mean electrostatic potential, HSE06's valence-band top lies 0.69 eV below r²SCAN's, and its conduction-band bottom 0.59 eV above r²SCAN's, whose gap is 3.85 eV with the supercell's settings. Unless it is said below, a deep level stays put while those edges move, so its depth changes by that edge's shift.", "The formation energies and levels are from single points in our DFT code with r²SCAN, at the same k-point, on the structures that VASP relaxed: the perfect cell's and the defect's at charges of +1, 0 and −1. The elements' energies are our DFT code's too, as the chemical potentials are. The structures, the spins, the orbitals that decide which states count and the relaxation that follows a capture are VASP's. So are r²SCAN's own gap and band edges above, and the energy by which the perfect crystal traps a carrier, which therefore compares only roughly with the energies here.", "At a charge of +1, it has 8 O at 1.94 to 2.49 Å, where Zr had 8 O at 2.05 to 2.44 Å. At a charge of 0, with one unpaired electron and 84% of the atoms' spin on one Nb, it has 8 O at 2.01 to 2.52 Å, where Zr had 8 O at 2.05 to 2.44 Å. At a charge of −1, it has 8 O at 2.00 to 2.51 Å, where Zr had 8 O at 2.05 to 2.44 Å.", "These energies put the crystal 22 meV per atom above its competing phases of other formulas, which is within the functional's error, so it is taken as level with them, which narrows the chemical potentials' range or fixes them.", "At a charge of 0 the defect can capture a hole from the valence-band top, which frees 4.10 eV. The energy that the atoms then give to phonons is too sensitive to the small forces that were left on the initial structure, so it isn't given, and nor is what follows from it. Any error in HSE06's gap passes into these energies. The hole is taken from its band's edge, though by this method it first traps itself in this crystal, by 0.44 eV, which would lower the zero-phonon line by as much.", "At a charge of −1, but for the move of the conduction-band bottom to HSE06's, electrons are bound hardly more deeply than in the perfect crystal, if at all, and may lie on the host. So that charge isn't counted. Whether a charge more negative than 0 is stable isn't known, since that turns on an energy that this method can't give.", "These numbers aren't settled, and are only for information. With the Fermi level at the valence-band top, the formation energy came out at 5.58 eV at a charge of −1. Counted from the valence-band top, the runs put the level (0/−1) at 4.97 eV.", "O₂ is taken as no richer than at 1000 K and 1 bar, and all else is at 0 K. With the Fermi level less than 3.49 eV above the valence-band top its energy is below zero, so it would form until it had pushed the Fermi level back."]}, "run_times": {"this_property": ["Our DFT code, r²SCAN single point, 5 runs: from 4 s (12 atoms, 75 k-points) to 36 s (60 atoms, 1 k-point) on 4 vCPUs, summing to 2.0 min.", "Our DFT code, HSE06 single point with band energies (12 atoms, 75 k-points, bands at 6 k-points): 58 s on 16 vCPUs (AMD EPYC).", "Our DFT code, r²SCAN single point with band energies (12 atoms, 147 k-points, bands at 4 k-points): 7 s on 4 vCPUs (AMD EPYC).", "Our DFT code, r²SCAN DFPT Γ-point phonons, permittivity and Born charges with their ground state (12 atoms, 75 k-points, further k-points of its own for the field's response): 16 s on 16 vCPUs (Intel Xeon).", "pydefect, finite-size charge corrections, 11 runs: 2 to 4 s each on 4 vCPUs (AMD EPYC), summing to 27 s.", "Its runs, timed or not, include those on the perfect crystal, and any on an element, but not those behind its hull of competing phases."]}}